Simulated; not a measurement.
{"formula": "Hf3Al3N", "space_group": "Fd-3m", "property": "relaxed structure and formation energy", "method": {"name": "r²SCAN", "program": "dft", "known_error": "On alloys and other crystals with few anions or none in our tests, it missed measured formation enthalpies by 0.05 eV per atom and volumes by 1.5% on average. Its competing phases and elements may have used any of our builds. Put on one zero, their energies agreed within 0.13 meV per atom in nine of ten, but about one magnetic run in fifty ended in another state."}, "notes": ["A learned potential took the relaxation's first steps, and DFT finished it. No distortion of lower symmetry was looked for, except any that an order of spins or orbitals brings, so the crystal may be unstable against one.", "The values with spin–orbit coupling rest on a further run, with no atom moved. All the others leave it out.", "The hull is built from a list of measured and predicted phases of these elements, in the same method. Most of those were relaxed by a learned potential and then loosely by DFT, which in a few left the potential's cell as it was.", "In our tests the cohesive energies of 22 transition metals missed by 0.4 eV per atom on average, and a compound carries its elements' errors in proportion.", "The states at the Fermi level are averaged over about 0.1 eV.", "A label such as Al1 counts that element's sites, in the structure's order.", "The formation energy is relative to hcp Hf, fcc Al and N₂ molecules.", "Our list of phases has no other structure of this formula, so none was compared."], "values": {"formation_energy_eV_per_atom": -0.872, "energy_above_hull_meV_per_atom": 37, "cohesive_energy_eV_per_atom": 5.82, "band_gap_eV": 0.0, "states_at_fermi_level_per_eV_per_atom": 0.41, "unenhanced_sommerfeld_coefficient_mJ_per_K2_per_mol_of_atoms": 0.96, "density_g_per_cm3": 9.41, "volume_Å3_per_atom": 15.9, "magnetic_order": "none", "formation_energy_with_spin_orbit_eV_per_atom": -0.875, "band_gap_with_spin_orbit_eV": 0.0, "states_at_fermi_level_with_spin_orbit_per_eV_per_atom": 0.38, "dimensions_of_bonding": 3, "is_polar": false, "nearest_neighbours_Å": {"Hf–N": 2.26, "Al–Al": 2.64}, "neighbours": {"Hf": "2 N at 2.26 Å (143° apart), 6 Al (2 at 2.83 and 4 at 3.15 Å) and 8 Hf (4 at 3.16 and 4 at 3.23 Å)", "Al1": "6 Al at 2.64 Å and 6 Hf at 3.15 Å [icosahedron]", "Al2": "6 Al (3 at 2.64 and 3 at 2.93 Å) and 6 Hf (3 at 2.83 and 3 at 3.15 Å)", "N": "6 Hf at 2.26 Å [NHf₆ octahedron]"}, "lowest_mixture_of_other_formulas": [{"formula": "HfAl2", "space_group": "P6_3/mmc", "share_of_atoms": 0.571, "formation_energy_eV_per_atom": -0.512, "structure_is_from": "the Materials Project"}, {"formula": "Hf3AlN", "space_group": "Cmcm", "share_of_atoms": 0.238, "formation_energy_eV_per_atom": -1.051, "structure_is_from": "the Materials Project"}, {"formula": "HfN", "space_group": "P6_3/mmc", "share_of_atoms": 0.191, "formation_energy_eV_per_atom": -1.918, "structure_is_from": "OQMD"}], "energy_above_that_mixture_meV_per_atom": 37}, "structure": {"origin_choice": 2, "cell": {"a": 12.12}, "sites": [["Hf", "48f", 0.4406, 0.125, 0.125], ["Al", "16c", 0, 0, 0], ["Al", "32e", 0.2105, 0.2105, 0.2105], ["N", "16d", 0.5, 0.5, 0.5]], "relaxed_in": "r²SCAN", "before_relaxation": {"source": "a calculated one from the Alexandria database", "space_group": "Fd-3m", "origin_choice": 2, "cell": {"a": 12.171}, "sites": [["Hf", "48f", 0.441, 0.125, 0.125], ["Al", "16c", 0, 0, 0], ["Al", "32e", 0.2101, 0.2101, 0.2101], ["N", "16d", 0.5, 0.5, 0.5]]}}, "notes_on_the_results": {"notes": ["The HfN in the mixture lies 39 meV per atom below a measured form, which is in space group Fm-3m (COD 1539063).", "No lower state came from starting with parallel spins."]}, "run_times": {"relaxation_and_ground_state": ["The learned potential PET-MAD, first guess at the structure, which DFT may not use (28 atoms): 14 s on 4 vCPUs (AMD EPYC).", "r²SCAN single point, 5 runs (28 atoms): from 15 s (4×4×4 k-mesh, spin-polarised, light settings) to 34 s (6×6×6 k-mesh) on 4 vCPUs, summing to 2.0 min.", "r²SCAN relaxation (28 atoms, 5×5×5 k-mesh, 6 steps): 14 s on 16 vCPUs (AMD EPYC).", "r²SCAN single point with band energies (28 atoms, 5×5×5 k-mesh, bands at 29 k-points): 11 s on 16 vCPUs (AMD EPYC).", "r²SCAN single point with density of states (28 atoms, 4×4×4 k-mesh, 8×8×8 k-mesh for the density of states): 29 s on 4 vCPUs (Intel Xeon 6975P-C).", "r²SCAN+SOC single point with density of states (28 atoms, 4×4×4 k-mesh, 8×8×8 k-mesh for the density of states): 48 s on 16 vCPUs (AMD EPYC).", "Together these used 30 vCPU-minutes."]}}